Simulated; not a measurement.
{"formula": "C14H20O3S", "space_group": "C2", "property": "effective masses", "method": {"name": "r²SCAN+rVV10 without spin–orbit coupling or phonons, as the bare bands' conductivity masses, averaged over each edge's carriers at 300 K", "program": "The DFT code and BoltzTraP2 26.3.1"}, "notes": ["A carrier's mass is the harmonic mean over directions.", "The distance to the next band is the least at one k-point, among the states within 0.1 eV of the edge.", "A density-of-states mass gives the effective density of states at 300 K, and can lie under the conductivity mass where a band isn't parabolic.", "Values are capped at 50 mₑ. A heavier mass is only rough, and the interpolation's noise can make it far too light.", "Coordinates of k are in the reciprocal axes of the conventional cell.", "The remaining notes are on the crystal's structure and ground state.", "In a crystal of molecules, the gap in r²SCAN+rVV10 was typically 35 to 45% narrower than by G₀W₀ in our tests."], "caution": "Some of these results are doubtful; see the notes after them.", "structure": {"cell": {"a": 16.615, "b": 9.547, "c": 8.598, "beta": 89.25}, "sites": [["C", "4c", 0.0046, 0.0024, 0.245], ["C", "4c", 0.03, 0.1357, 0.1977], ["C", "4c", 0.0533, 0.8875, 0.2085], ["C", "4c", 0.0728, 0.9831, 0.6665], ["C", "4c", 0.1012, 0.1539, 0.114], ["C", "4c", 0.1022, 0.5753, 0.9537], ["C", "4c", 0.1156, 0.5774, 0.4079], ["C", "4c", 0.1252, 0.9037, 0.1266], ["C", "4c", 0.1292, 0.3347, 0.5155], ["C", "4c", 0.138, 0.5, 0.8187], ["C", "4c", 0.148, 0.0369, 0.078], ["C", "4c", 0.1497, 0.4887, 0.5378], ["C", "4c", 0.1882, 0.6068, 0.9051], ["C", "4c", 0.2402, 0.5088, 0.5482], ["H", "4c", -0.0073, 0.2261, 0.2249], ["H", "4c", 0.0345, 0.7839, 0.2459], ["H", "4c", 0.0505, 0.5643, 0.4009], ["H", "4c", 0.0904, 0.873, 0.6623], ["H", "4c", 0.0596, 0.6577, 0.9284], ["H", "4c", 0.0676, 0.02, 0.5465], ["H", "4c", 0.0641, 0.3202, 0.5138], ["H", "4c", 0.0918, 0.5179, 0.0608], ["H", "4c", 0.1211, 1.0436, 0.7187], ["H", "4c", 0.1292, 0.6878, 0.4282], ["H", "4c", 0.1205, 0.2569, 0.0757], ["H", "4c", 0.1545, 0.2698, 0.6072], ["H", "4c", 0.1435, 0.5467, 0.2977], ["H", "4c", 0.1635, 0.8149, 0.1013], ["H", "4c", 0.1541, 0.3903, 0.8329], ["H", "4c", 0.1539, 0.2983, 0.4042], ["H", "4c", 0.2005, 0.7066, 0.8496], ["H", "4c", 0.2324, -0.019, 0.5636], ["H", "4c", 0.2335, 0.9423, 0.3625], ["H", "4c", 0.255, 0.6179, 0.5728], ["O", "4c", 0.1081, 0.5411, 0.6765], ["O", "4c", 0.2236, 0.1722, 0.8581], ["O", "4c", 0.2409, 0.4224, 0.0996], ["S", "4c", 0.2366, 0.0572, 0.9652]], "relaxed_in": "r²SCAN+rVV10", "starting_structure": "a measured one from the Crystallography Open Database"}, "values": {"electron_mass_mₑ": 7.6, "electron_masses_by_direction_mₑ": {"at 6° from the normal to the ab plane": 3.1, "at 6° from a": 15, "along b": "over 50"}, "electron_density_of_states_mass_mₑ": 6.8, "effective_density_of_conduction_states_at_300_K_per_cm3": 4.4e+20, "conduction_bottom_at": "zone-boundary point k = (0, 0, 0.5)", "distance_to_the_next_conduction_band_eV": 0.07, "hole_mass_mₑ": 16, "hole_masses_by_direction_mₑ": {"along [101]": 8.4, "at 27° from the normal to the ab plane": 17, "along b": "over 50"}, "hole_density_of_states_mass_mₑ": 13, "effective_density_of_valence_states_at_300_K_per_cm3": 1.1e+21, "valence_top_at": "near k = (0.45, 0.07, −0.1)", "distance_to_the_next_valence_band_eV": 0.0}, "ground_state": {"method": "r²SCAN+rVV10", "program": "dft", "energy_above_hull_meV_per_atom": 171, "magnetic_order": "none"}, "notes_on_the_results": {"notes": ["Electrons, whose edge lies at the zone-boundary point k = (0, 0, 0.5): 3.15 mₑ at 6° from the normal to the ab plane, 15.1 at 6° from a and 73 along b, with a harmonic mean of 7.56. Their density-of-states mass, with all bands and valleys, is 6.79 mₑ. At the edge's own wavevector, the next band lies 0.27 eV higher. Among the states within 0.1 eV of the edge, that vertical distance falls to about 0.07 eV.", "Holes, whose edge lies at a point near k = (0.45, 0.07, −0.1): 8.44 mₑ along [101], 16.7 at 27° from the normal to the ab plane and 73 along b, with a harmonic mean of 15.6. Their density-of-states mass, with all bands and valleys, is 12.6 mₑ. At the edge's own wavevector, the next band lies 0.09 eV lower. Among the states within 0.1 eV of the edge, that vertical distance falls to zero.", "HSE06 puts the valence top at zone-boundary point k = (0.5, 0.5, 0), so the holes' masses may differ from these.", "The remaining notes are on the crystal's structure and ground state.", "Its volume ends 8% smaller than in the measured structure from which it began. The calculation leaves out thermal and zero-point expansion."], "on_the_method": {"known_error": "We have no test on crystals of molecules or on bands as narrow as its electrons' and holes', whose masses depend strongly on the functional, and whose real carriers often hop as small polarons."}}, "run_times": {"this_property": ["r²SCAN+rVV10 single point with band energies, 6 runs (76 atoms, 18 k-points): from 8 s (bands at 1 k-point) to 4.4 min (bands at 320 k-points) on 16 vCPUs, summing to 8.6 min.", "BoltzTraP2, band interpolation and Boltzmann transport (76 atoms, 7 bands, 214 irreducible k-points): 3 s on 4 vCPUs (Intel Xeon).", "Together these used 2.3 vCPU-hours."]}}